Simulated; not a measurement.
{"formula": "ZnWO4", "space_group": "P2/c", "property": "the phonon spectrum, its stability, and the vibrational entropy and zero-point energy", "method": {"name": "harmonic phonons, starting from the crystal as relaxed in r²SCAN", "program": "dft", "settings": {"functional": "r2SCAN"}, "run_in": "r²SCAN", "as_run": ["Harmonic phonons with r²SCAN, by frozen waves at 8 distinct wavevectors, interpolated by phonopy from a superlattice that is at least 9 Å across. The LO–TO splitting is from Born charges and ε∞ found by perturbation theory with r²SCAN."], "by_quantity": ["standard entropy: r²SCAN, harmonic, at 298 K", "heat capacity: r²SCAN, harmonic, at constant volume, at 298 K", "highest phonon at Γ without LO–TO splitting: r²SCAN, harmonic"], "in_general": "Force constants come from frozen waves, after relaxing the crystal again if the functional is another, and the LO–TO splitting from Born charges. Anharmonicity is left out, so a structure that heat keeps stable can have imaginary modes. Soft modes depend strongly on the cell, and therefore on the functional. Nine in ten simple crystals' entropies lie within 6% of measured ones (76 tests; CRC Handbook; Robie and Hemingway, 1995). The DFT code gives the forces and Born charges. Our own scripts find the force constants and frequencies at the calculated wavevectors. phonopy interpolates between them, and the scripts sum over its modes."}, "notes": ["Harmonic phonons with r²SCAN, by frozen waves at 8 distinct wavevectors, interpolated by phonopy from a superlattice that is at least 9 Å across. The LO–TO splitting is from Born charges and ε∞ found by perturbation theory with r²SCAN.", "Dispersion: every mode's frequency in cm⁻¹ along three lines from Γ, in the reciprocal axes of the conventional cell, up to the wave that doubles the primitive cell. A point with * is interpolated. At ζ = 0 the modes have the field of a long wave along that line. On a superlattice under 10 Å across, a low mode with * can be off by half or more, as one was in HfVGe."], "structure": {"cell": {"a": 4.675, "b": 5.725, "c": 4.912, "beta": 90.57}, "sites": [["Zn", "2e", 0, 0.1797, 0.25], ["W", "2f", 0.5, 0.683, 0.25], ["O", "4g", 0.2438, 0.124, 0.5969], ["O", "4g", 0.2832, 0.394, 0.0635]], "relaxed_in": "r²SCAN", "starting_structure": "a measured one from the Crystallography Open Database"}, "values": {"has_no_imaginary_phonon_by_r²SCAN": true, "lowest_optical_phonon_at_Γ_(negative_if_imaginary)_by_r²SCAN_in_cm⁻¹": 87, "highest_phonon_at_Γ_without_the_LO_shift_by_r²SCAN_in_cm⁻¹": 901, "lowest_phonon_among_the_waves_that_double_the_cell_(negative_if_imaginary)_by_r²SCAN_in_cm⁻¹": 44, "most_imaginary_phonon_(negative_or_0_if_there_is_none)_by_r²SCAN_in_cm⁻¹": 0, "top_of_the_phonon_spectrum_by_r²SCAN_in_cm⁻¹": 912, "mean_phonon_frequency_by_r²SCAN_in_cm⁻¹": 378, "ratio_of_the_lowest_phonon_gap's_upper_edge_to_its_lower_(1_if_there_is_no_gap)_by_r²SCAN": 1, "zero-point_energy_by_r²SCAN_in_meV_per_atom": 70.3, "vibrational_entropy_at_298_K_by_r²SCAN_in_J/(K·mol_of_atoms)": 19.5, "harmonic_heat_capacity_at_298_K_by_r²SCAN_in_J/(K·mol_of_atoms)": 18.6}, "notes_on_the_results": {"notes": ["Stability: no mode is imaginary at the wavevectors that were calculated, and the interpolation finds none between them, though it can miss a weak instability to a uniform strain.", "At Γ the optical modes are at 87, 122, 143, 145, 156, 169, 178, 192, 194, 240, 261, 276, 278, 279, 318, 321, 341, 344, 361, 410, 431, 455, 507, 510, 542, 547, 658, 665, 708, 756, 784, 860 and 901 cm⁻¹. That is without the field of a longitudinal wave, which raises no mode above the highest. The whole spectrum's top is 912 cm⁻¹.", "On the zone's boundary, where a wave doubles the cell, the lowest mode at each point is 44 cm⁻¹ at q = (0, 1/2, 0), 69 cm⁻¹ at q = (1/2, 0, 0), 75 cm⁻¹ at q = (1/2, 1/2, 0), 89 cm⁻¹ at q = (1/2, 0, 1/2), 90 cm⁻¹ at q = (0, 0, 1/2), 91 cm⁻¹ at q = (1/2, 1/2, 1/2) and 94 cm⁻¹ at q = (0, 1/2, 1/2). The softest has 69% of its kinetic energy on W and 23% on Zn, and moves the atoms mostly along a. Here q is in the reciprocal axes of the conventional cell.", "The spectrum has no gap wider than 6 cm⁻¹.", "The mean frequency is 378 cm⁻¹. By element it is 165 for Zn, 196 for W and 477 for O. At 298 K the root-mean-square displacement along one axis, averaged over all directions, is 0.087 Å for Zn, 0.067 Å for W and 0.084 Å for O. On a superlattice under 10 Å across they may be off by 5% or more, since it has few of the long waves on which they rest.", "The zero-point energy is 70.3 meV per atom, and the vibrational free energy, with it, is 43 meV per atom at 298 K, −43 at 600 K and −212 at 1000 K. At 298 K the entropy is 19.5 and the heat capacity at constant volume 18.6 J/(K·mol of atoms), which is 74% of 3R. These leave out anharmonicity and thermal expansion.", "Along (ζ, 0, 0), ζ = 0: 0 (×3), 87, 122, 145, 156, 160, 169, 192, 194, 200, 243, 276, 278, 279, 311, 318, 321, 341, 344, 361, 410, 431, 468, 507, 510, 542, 569, 658, 665, 708, 784, 860, 880, 901; ζ = 1/4*: 29, 50, 90, 92, 128, 136, 164, 164, 172, 186, 198, 202, 238, 266, 267, 277, 295, 303, 308, 340, 350, 387, 408, 433, 457, 476, 513, 548, 590, 664, 682, 696, 758, 870, 874, 903; ζ = 1/2: 69, 77, 77, 131, 134, 134, 159, 166, 178, 187, 197, 212, 234, 243, 265, 271, 280, 282, 323, 342, 342, 403, 411, 425, 444, 457, 513, 553, 618, 673, 676, 695, 735, 869, 875, 904.", "Along (0, ζ, 0), ζ = 0: 0 (×3), 87, 122, 143, 145, 169, 178, 184, 192, 194, 240, 261, 276, 278, 279, 318, 329, 344, 361, 382, 410, 439, 455, 507, 542, 544, 547, 665, 708, 753, 756, 784, 897, 901; ζ = 1/4*: 27, 40, 73, 83, 128, 132, 157, 168, 176, 183, 184, 195, 248, 259, 277, 285, 288, 307, 318, 356, 366, 390, 407, 438, 441, 500, 536, 547, 553, 667, 710, 753, 754, 780, 889, 908; ζ = 1/2: 44, 56, 81, 114, 116, 148, 161, 161, 166, 167, 189, 194, 251, 253, 276, 294, 297, 306, 329, 339, 384, 388, 410, 427, 436, 492, 529, 549, 558, 669, 713, 752, 752, 776, 885, 912.", "Along (0, 0, ζ), ζ = 0: 0 (×3), 87, 122, 143, 145, 156, 169, 182, 192, 194, 257, 276, 278, 279, 318, 321, 341, 344, 347, 361, 410, 431, 455, 507, 510, 542, 658, 665, 692, 708, 784, 827, 860, 901; ζ = 1/4*: 53, 53, 92, 111, 122, 125, 144, 156, 166, 188, 200, 201, 253, 263, 269, 278, 288, 316, 336, 352, 359, 364, 405, 428, 456, 491, 519, 542, 653, 677, 681, 711, 795, 822, 864, 895; ζ = 1/2: 90 (×2), 103 (×2), 127 (×2), 160 (×2), 182 (×2), 202 (×2), 243 (×2), 260 (×2), 303 (×2), 339 (×2), 366 (×2), 413 (×2), 468 (×2), 535 (×2), 658 (×2), 702 (×2), 811 (×2), 879 (×2)."]}, "run_times": {"this_calculation": ["r²SCAN single point, 21 runs (12 atoms, 128 k-points): 21 to 69 s each on 4 vCPUs (Intel Xeon), summing to 15 min.", "r²SCAN single point, 64 runs (24 atoms): from 13 s (64 k-points) to 80 s (4×4×4 k-mesh) on 16 vCPUs (Intel Xeon), summing to 31 min.", "r²SCAN DFPT permittivity and Born charges with their ground state (12 atoms, 72 k-points, 288-point k-mesh for the field's response in a reduced basis): 2.5 min on 16 vCPUs (Intel Xeon).", "phonopy, phonon spectrum and thermal properties from given force constants (12 atoms): 4 s on 4 vCPUs (AMD EPYC).", "phonopy, phonon dispersion from given force constants (12 atoms): 2 s on 4 vCPUs (AMD EPYC).", "Together these used 10 vCPU-hours."]}}